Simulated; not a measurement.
{"formula": "CsNaSe3", "space_group": "Cmc2_1", "property": "orbital make-up of the electronic states", "method": {"name": "r²SCAN+rVV10, with Löwdin's projections of the states", "program": "our DFT code", "known_error": "In our tests on 61 crystals, our DFT code and VASP agreed within 0.05 eV on a centre and 1 point on a share nine times in ten, but another choice of orbitals often changes a share by 10 to 60% of itself, and typically moves a centre by 0.1 eV, or by 0.3 for an early metal's d and 0.7 for a metal's p."}, "notes": ["Our DFT code projects the states on free atoms' orbitals, made orthogonal by Löwdin's method, and our own script averages over energy, so counts and shares are approximate.", "A shell's centre is the mean energy of the middle 80% of its filled states, over all its element's atoms, and its marks are the means around their 10% and 90% points. Its count includes its share of the bonds, so a formally empty shell has one too.", "Energies are from the valence-band top, and states are counted down to −17 eV. A shell may have gaps between its marks, so its centre is a mean and needn't be a level. Weight in a distant band can pull a mark far out, and the centre too.", "The shares of the highest filled and the lowest empty state are means over any states that are degenerate with them. Those within 0.3 eV can differ, since a flatter band nearby can outweigh that state.", "The rest of the states lies in shells that aren't named, such as most elements' outer s, or in no orbital, as between the atoms. Most metals' empty p shells aren't projected on, so their neighbours' counts and shares take in part of that weight.", "The empty d shell of Cs isn't projected on, so the other atoms' shares take in part of that weight.", "These states are calculated without spin–orbit coupling, which would split Cs 5p and Se 4p.", "The remaining notes are on the crystal's structure and ground state.", "The gap in r²SCAN+rVV10 is typically 20 to 30% too narrow, by our tests."], "structure": {"cell": {"a": 7.638, "b": 10.135, "c": 8.031}, "sites": [["Cs", "4a", 0, 0.0018, 0], ["Na", "4a", 0, 0.36, 0.0343], ["Se", "4a", 0, 0.3375, 0.5829], ["Se", "8b", 0.2392, 0.2726, 0.7549]], "relaxed_in": "r²SCAN+rVV10", "starting_structure": "a calculated one, made by putting other elements into a structure from the Materials Project or the Crystallography Open Database and relaxing it with the learned potential PET-OMat"}, "values": {"filled_shells": {"Cs 5p": {"electrons_per_atom": 6.0, "centre_eV": -8.2, "lower_mark_eV": -8.5, "upper_mark_eV": -7.8}, "Se 4p": {"electrons_per_atom": 4.5, "centre_eV": -2.21, "lower_mark_eV": -5.4, "upper_mark_eV": -0.3}}, "shares_within_0.3_eV_of_the_valence_band_top_percent": {"Se 4p": 94, "the rest": 6}, "shares_within_0.3_eV_of_the_conduction_band_bottom_percent": {"Se 4p": 77, "the rest": 23}, "shares_of_the_highest_filled_state_percent": {"Se 4p": 97, "the rest": 3}, "shares_of_the_lowest_empty_state_percent": {"Se 4p": 76, "the rest": 24}}, "ground_state": {"method": "r²SCAN+rVV10", "program": "our DFT code", "energy_above_hull_meV_per_atom": 25, "magnetic_order": "none"}, "notes_on_the_results": {"notes": ["The highest energy at which Cs 5p holds most of the states is −7.73 eV, and the next band begins 2.95 eV above that."]}, "run_times": {"this_property": ["Our DFT code, r²SCAN+rVV10 single point with density of states (10 atoms, 48 k-points, 567-point k-mesh for the density of states): 32 s on 16 vCPUs (Intel Xeon)."]}}